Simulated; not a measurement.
{"formula": "Ba5Sb4", "space_group": "Cmce", "property": "point defect", "of": {"defect": "Ge on Sb's site", "site": ["Sb", "8f", 0, 0.1129, 0.6127]}, "method": {"name": "r²SCAN+rVV10 supercell at one k-point, searched from several starting structures in PBEsol, corrected for its size, and set against HSE06's band edges", "program": "VASP 6.6.1, with our DFT code for the band edges and the permittivity, and pydefect 0.10.1 for the correction", "known_error": "Twenty-four acceptors' levels were 0.26 eV from measured ones on average, and mostly too deep, and localised holes were up to 0.8 eV too deep; formation energies were 0.5 eV off for Schottky and Frenkel pairs, nearly all in halides, and a like calculation of neutral oxygen vacancies was 0.8 eV off."}, "notes": ["Only the nearest neighbours are listed, so longer bonds may be left out."], "caution": "Some of these results are doubtful; see the notes after them.", "structure": {"cell": {"a": 17.788, "b": 9.055, "c": 9.102}, "sites": [["Ba", "4a", 0, 0, 0], ["Ba", "16g", 0.1462, 0.1697, 0.3342], ["Sb", "8d", 0.1987, 0, 0], ["Sb", "8f", 0, 0.1129, 0.6127]], "relaxed_in": "r²SCAN+rVV10", "starting_structure": "a measured one from the Crystallography Open Database"}, "values": {"host_band_gap_eV": 0.73, "stable_charges": [0, -1], "further_charges_may_be_stable": true, "transition_levels": [{"charges": "0/-1", "above_valence_band_eV": 0.13, "below_conduction_band_eV": 0.6}], "formation_energy_with_fermi_level_at_valence_band_top_eV": {"0": 0.55, "-1": 0.67}, "formation_energy_with_fermi_level_in_mid_gap_eV": 0.31, "growth_for_these_energies": {"favours_the_defect": "most", "chemical_potentials_from_elements_at_0_K_eV": {"Ge": -0.39, "Sb": -1.52}, "in_equilibrium_with": ["solid Ba₃Sb₂ from our own calculations", "solid BaGe₂ from the Materials Project"]}, "unpaired_electrons": {"0": 1, "-1": 0}}, "ground_state": {"method": "r²SCAN+rVV10", "program": "our DFT code", "energy_above_hull_meV_per_atom": 0, "magnetic_order": "none"}, "notes_on_the_results": {"notes": ["Charges from +1 to −1 were calculated, in a supercell of 54 atoms whose images lie 12.8 Å apart. There, at one mean-value k-point, away from Γ, VASP relaxed nine defect structures with PBEsol, and then, with r²SCAN+rVV10, the best at each charge that the defect held. A relaxation stops, often at its first step in the second functional, once it is predicted to gain under 4 meV more in the first or 8 meV in the second, and that gain is counted. One that runs out of steps may have up to 50 meV left. The size correction (after Kumagai and Oba) uses a static permittivity of 18 to 20 by axis. Of two sites it is on the one that is lowest at a charge of −1, by 0.76 eV in PBEsol. Its other charges were started only there, and on another site its levels may differ.", "Aligned by the mean electrostatic potential, HSE06's valence-band top lies 0.17 eV below r²SCAN+rVV10's, and its conduction-band bottom 0.14 eV above r²SCAN+rVV10's, whose gap is 0.42 eV with the supercell's settings. These values leave out spin–orbit coupling, which narrows the ground state's gap by 0.02 eV. Unless it is said below, a deep level stays put while those edges move, so its depth changes by that edge's shift.", "At the level (0/−1) the hole is localised on a single Ge (one with 1 Sb neighbour). Its energy is taken from the orbital that it empties, in the distorted cell with that orbital filled, since r²SCAN would spread it out, and moves with the valence-band top from r²SCAN to HSE06. In our tests holes that spread this far over their neighbours came out 0.2 to 0.3 eV too deep in a cell of the usual size. So this acceptor may really be shallow. It isn't known whether the defect can turn positive, since no starting structure put a second hole into the first one's distortion.", "At a charge of −1, it has 1 Sb at 2.82 Å, where Sb had 1 Sb at 2.90 Å. At a charge of 0 the defect has the localised hole. 42% of its orbital is on one Ge, with 11% on one Sb nearby. The Ge's bond to Sb, of 2.82 Å, shortens by 0.09 Å.", "These further numbers aren't settled. The distortion that traps the hole costs 0.19 eV, so that its light would peak at 0.41 eV.", "Whether the perfect crystal traps a hole as deeply isn't known.", "With the Fermi level less than 0.05 eV below the conduction-band bottom its energy is below zero, so it would form until it had pushed the Fermi level back.", "The remaining notes are on the crystal's structure and ground state.", "In r²SCAN+rVV10, a gap as narrow as this crystal's is often half the real one, or less."]}, "run_times": {"this_property": ["Our DFT code, r²SCAN single point, 2 runs (18 atoms): 23 s (3×3×3 k-mesh) and 34 s (72 k-points) on 4 vCPUs (Intel Xeon).", "Our DFT code, r²SCAN single point with band energies, 2 runs (18 atoms, 36 k-points): 17 s (bands at 52 k-points) and 17 s (bands at 46 k-points) on 16 vCPUs (AMD EPYC).", "Our DFT code, r²SCAN single point with band energies, 2 runs (18 atoms, 36 k-points): 26 s (bands at 7 k-points) and 2.1 min (bands at 33 k-points) on 4 vCPUs (Intel Xeon).", "Our DFT code, HSE06 single point with band energies (18 atoms, 3×3×3 k-mesh, bands at 5 k-points): 6.2 min on 32 vCPUs (AMD EPYC).", "Our DFT code, r²SCAN single point with band energies (18 atoms, 36 k-points, bands at 4 k-points): 33 s on 4 vCPUs (AMD EPYC).", "Our DFT code, r²SCAN DFPT Γ-point phonons, permittivity and Born charges with their ground state (18 atoms, 36 k-points, further k-points of its own for the field's response): 2.6 min on 16 vCPUs (AMD EPYC).", "pydefect, finite-size charge corrections, 16 runs: 2 to 4 s each on 4 vCPUs (AMD EPYC), summing to 42 s.", "Its runs, timed or not, include those on the perfect crystal, and any on an element, but not those behind its hull of competing phases."]}}